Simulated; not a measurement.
{"formula": "RbPtNp2S4", "space_group": "Cmcm", "property": "band gap", "method": {"name": "HSE06, without phonons or spin–orbit coupling", "program": "dft", "known_error": "In our tests HSE06 left no gap in two magnets that are measured to have one of about 1 eV or more."}, "notes": ["The calculation keeps the crystal's symmetry, so it could miss a gap that needs orbitals or charges to order, or atoms to pair.", "Spin–orbit coupling, which is left out, can open a gap in a partly filled 4d or 5d shell.", "The remaining notes are on the crystal's structure and ground state.", "A partly filled 5f shell has several states in r²SCAN, and a calculation can end in one that is up to 0.1 eV per atom above the lowest, with another gap and another ranking of the magnetic orders. In our tests, r²SCAN's volumes for metals with moments on uranium, plutonium or americium ran from 6% too small to 15% too large.", "The ground state's moments on neptunium are the spins alone, without the orbital moments that spin–orbit coupling brings. The real moments on neptunium, and their order, may be quite different, and in many such metals they vanish.", "DFT can miss strong correlation in the 5f bands of neptunium, so the real states at the Fermi level may be quite different.", "r²SCAN can give a metal moments that are too large, or that the real one lacks, and can choose the wrong order."], "structure": {"cell": {"a": 4.073, "b": 13.925, "c": 13.882}, "sites": [["Rb", "4c", 0, 0.1088, 0.25], ["Pt", "4c", 0, 0.8427, 0.25], ["Np", "8f", 0, 0.3657, 0.0647], ["S", "4a", 0, 0, 0], ["S", "4c", 0, 0.4293, 0.25], ["S", "8f", 0, 0.2629, 0.6059]], "relaxed_in": "r²SCAN", "starting_structure": "a calculated one from the Alexandria database"}, "values": {"band_gap_eV": 0.0}, "ground_state": {"method": "r²SCAN", "program": "dft", "energy_above_hull_meV_per_atom": 67, "band_gap_eV": 0.0, "band_gap_with_spin_orbit_eV": 0.0, "magnetic_order": "ferromagnetic"}, "notes_on_the_results": {"notes": ["It isn't counted as a half-metal in HSE06: the minority spin has a gap of 1.37 eV, but the Fermi level lies at or beyond its lower edge."]}, "run_times": {"this_property": ["HSE06 single point with band energies, 2 runs (16 atoms, 40 k-points, bands at 10 k-points, spin-polarised): 24 to 33 min each on 32 vCPUs (Intel Xeon).", "PBEsol+U single point, 3 runs (16 atoms, 12 k-points, spin-polarised): 40 to 96 s each on 4 vCPUs (Intel Xeon), summing to 3.7 min.", "PBEsol+U search for the lowest filling of the orbitals (16 atoms, 12 k-points, spin-polarised, light settings): 91 s on 4 vCPUs (Intel Xeon).", "Together these used 31 vCPU-hours."]}}